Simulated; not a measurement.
{"material": "amorphous SiO₂/largely crystalline HfO₂ with an oxide layer of 50% Ge and 50% La, at 3.6×10¹⁴ cations/cm²", "family": "thinner and thicker dipole layers between amorphous silica and largely crystalline hafnia", "design": {"dopant": "La", "codopant": "Ge", "share": 50, "cations": 4}, "added_cations_1e14_per_cm2": {"Ge": 1.81, "La": 1.81}, "method": "Learned potentials made this structure. NEP89 quenched the two films, and PET-MAD relaxed them, and then, with every mass set to 25 u, melted the middle of the stack at 5000 K, held it at 3200 K for 4.5 ps, cooled it to 1400 K in 9 ps and then to 100 K, and relaxed it. r²SCAN at 500 eV (PAW, Γ point, dipole correction) then relaxed it for up to 12 steps, towards 0.12 eV/Å. Atoms tagged 0 stayed where the potentials put them, and those tagged 2 moved as one body. The undoped stacks' and crystalline oxides' values were calculated beforehand in the DFT code, with the same PAW files. A threshold shift is the vacuum step of a blank, which is the same stack with a layer of HfO₂, less this stack's. The blank's layer has as many cations as this one. What HSE06 adds to the blank is taken from a blank with eight. No cell was tested for whether bonds still join the silica to the hafnia.", "check_against_measurements": "At this dose the method failed its check. With La, Al and Y, mean shifts from the blank were 0.165 V off, where predicting no shift gives 0.166, though the three came out in the measured order. From the stack with no layer, which wasn't the check's zero, they were 0.05 V off. The measured values were interpolated or scaled from other doses, and the other elements and quantities are unchecked at this one. No measured shift was compared for Ge. Measured with La alone, in other stacks: −55 mV for each 10¹⁴/cm² (Suarez-Segovia et al., IEEE Electron Device Letters), and −0.35 V from a cap of unknown dose (Sato et al., VLSI Symposium 2008).", "limits": "There is no silicon channel, gate metal or fixed charge, and the layer was put at the interface by hand. The potentials have no explicit long-range electrostatics. PET-MAD's energies favour large dipoles more than r²SCAN's do, so it probably exaggerates differences between layers. The slab's free faces can set its gap. The melt's height is fixed by an assumed volume for each oxide, which the added thickness mostly repeats.", "note": "This is one small glass. Its step scatters from glass to glass by 0.6 to 1.2 V, depending on the layer, so only the mean of many is a prediction. A state's shares are as the DFT code divides it among the atoms, and another division would give other shares.", "zero_of_the_shifts": "The blank only adds HfO₂ to HfO₂, which should shift nothing, yet its vacuum step lies 0.21 ± 0.05 V from that of the stack with no layer, for an unknown cause. So the zero of these shifts is unsure by about that much, and those from the blank were mostly more negative than the measured ones.", "threshold_shift_of_all_cells_V": {"mean": -0.225, "standard_error": 0.069, "cells": 127, "mean_from_the_stack_with_no_layer": -0.007}, "r2SCAN": {"vacuum_step_hafnia_less_silica_eV": -1.286, "slab_gap_eV": 4.204, "highest_filled_state_shares": {"O": 0.95, "Si": 0.0, "Hf": 0.04, "Ge": 0.0, "La": 0.0}, "lowest_empty_state_shares": {"O": 0.04, "Si": 0.0, "Hf": 0.0, "Ge": 0.0, "La": 0.95}, "threshold_shift_V": -0.634, "largest_force_left_eV_per_angstrom": 0.098, "dopants": {"Ge": {"effective_coordination_number": 4.02, "oxygen_bond_angstrom": 1.771, "share_of_its_oxygens_on_Si": 0.25, "share_of_its_oxygens_on_Hf": 0.75}, "La": {"effective_coordination_number": 3.67, "oxygen_bond_angstrom": 2.347, "share_of_its_oxygens_on_Si": 0.0, "share_of_its_oxygens_on_Hf": 0.88}}, "Si_O_Si_bridges": 44, "oxygens_on_one_Si": 8, "O_O_bonds": 0}, "structure_from_the_learned_potentials": {"cell_angstrom": [10.5, 10.5, 28.0], "elements": "O O O O O O O O Si O Si O O O Si O Si O O Si O Si O O Si Si Si O O O Si O O O Si O Si O O O Si O O O O O O O O Si Si Si Si O Si O O O O Si O O Si O Si O Si O O O Si Si Hf O O Hf Hf O O O O Hf O O O O O Hf O Hf O O O O Hf O O Hf O Hf O Hf O O O O O O Hf O O O O Hf Hf Hf O Hf O O Hf O O O Hf O Hf O O O Hf Hf O O Hf O Hf O O O Hf O Hf O O O O O Ge La O O O Ge La", "tags": "00101010110110110010100000011110010101010110100010100010111100111010101121212222121221211112112121121212221122221211212211212212212211211112121111111111111", "positions_angstrom": [[5.346, 7.885, 5.504], [6.791, 5.822, 5.904], [6.485, 10.182, 10.254], [0.037, 2.566, 6.72], [5.854, 5.464, 12.179], [3.437, 4.273, 8.139], [8.534, 5.788, 12.333], [1.665, 0.792, 5.751], [3.758, 9.08, 11.212], [7.874, 1.744, 10.444], [1.586, 2.216, 6.514], [7.382, 4.89, 10.051], [10.419, 7.933, 11.04], [2.336, 8.826, 7.25], [7.773, 0.398, 9.536], [1.707, 3.455, 9.922], [7.77, 0.373, 6.352], [4.191, 5.452, 5.88], [7.536, 3.468, 12.346], [1.474, 7.513, 7.726], [5.637, 1.699, 11.945], [8.383, 5.905, 6.174], [7.542, 0.557, 7.948], [5.347, 9.317, 7.7], [9.937, 8.491, 5.964], [5.214, 8.133, 8.815], [2.143, 9.734, 5.889], [10.489, 3.805, 12.023], [5.164, 8.726, 11.992], [3.951, 8.599, 9.694], [9.395, 9.139, 11.255], [5.153, 6.782, 7.899], [8.458, 3.424, 8.039], [3.364, 1.355, 14.424], [2.932, 2.97, 8.954], [3.5, 0.163, 11.384], [5.375, 6.476, 6.302], [7.944, 8.589, 11.794], [8.534, 5.994, 7.799], [2.46, 8.22, 11.747], [9.028, 3.075, 6.541], [7.926, 0.974, 13.073], [9.994, 4.863, 9.623], [8.937, 9.77, 6.053], [1.423, 5.759, 11.254], [9.098, 7.178, 5.427], [3.725, 9.862, 5.448], [1.899, 6.135, 6.947], [9.082, 9.964, 9.879], [8.52, 4.809, 8.909], [6.525, 8.772, 11.081], [2.922, 4.879, 6.708], [5.168, 9.394, 6.072], [10.449, 7.977, 7.418], [9.088, 0.01, 13.719], [0.84, 8.941, 5.185], [6.394, 7.725, 9.852], [3.745, 9.909, 16.278], [10.018, 10.068, 12.428], [2.863, 2.779, 13.811], [6.382, 10.398, 5.638], [2.355, 1.893, 7.9], [1.385, 7.305, 10.843], [4.088, 2.274, 9.848], [7.249, 1.939, 11.952], [8.192, 1.866, 5.844], [4.138, 1.675, 11.355], [2.261, 3.598, 5.916], [1.723, 7.335, 9.284], [8.988, 4.465, 5.689], [0.635, 4.406, 10.691], [7.316, 4.962, 11.684], [3.895, 2.413, 22.39], [10.488, 2.439, 17.736], [2.606, 4.166, 22.76], [5.208, 5.737, 14.028], [1.229, 4.164, 21.29], [0.107, 9.415, 20.994], [7.887, 5.908, 20.8], [7.882, 9.41, 20.799], [8.958, 4.612, 18.137], [3.892, 9.413, 22.391], [9.145, 8.037, 18.466], [5.36, 5.914, 20.992], [5.046, 7.663, 22.811], [2.151, 1.893, 16.614], [2.633, 9.413, 20.808], [0.262, 2.263, 15.749], [1.017, 9.154, 16.661], [2.102, 2.346, 18.634], [1.356, 3.141, 14.29], [7.851, 7.662, 22.752], [6.484, 0.764, 19.126], [3.522, 4.249, 14.294], [1.229, 7.666, 21.292], [1.418, 7.834, 19.18], [2.601, 0.663, 22.762], [7.572, 9.576, 18.589], [7.192, 6.295, 17.025], [3.897, 5.913, 22.388], [9.174, 0.298, 18.546], [6.48, 4.164, 21.285], [6.995, 9.154, 16.807], [10.292, 7.666, 22.815], [5.048, 4.163, 22.813], [2.603, 7.666, 22.764], [3.859, 7.058, 18.019], [1.348, 4.155, 19.247], [9.14, 9.413, 22.383], [2.637, 5.917, 20.807], [0.11, 2.415, 20.994], [5.356, 9.415, 20.995], [6.62, 3.978, 19.211], [9.142, 2.414, 22.384], [7.61, 7.791, 15.472], [9.829, 4.929, 13.588], [5.043, 0.664, 22.815], [5.484, 2.513, 18.303], [7.85, 0.666, 22.748], [10.29, 0.664, 22.812], [7.875, 4.529, 16.207], [1.959, 5.13, 16.705], [7.853, 4.166, 22.761], [6.053, 7.427, 14.438], [6.473, 0.665, 21.283], [7.884, 2.422, 20.8], [0.276, 9.337, 18.46], [0.112, 5.916, 20.999], [10.294, 4.162, 22.814], [3.82, 3.807, 18.486], [1.227, 0.664, 21.29], [9.142, 5.912, 22.386], [7.521, 2.615, 17.186], [6.253, 4.54, 15.101], [6.476, 7.665, 21.282], [6.611, 7.774, 19.238], [2.782, 5.541, 18.543], [3.861, 1.175, 18.409], [1.357, 0.491, 19.18], [2.635, 2.411, 20.808], [8.091, 6.343, 18.761], [5.357, 2.415, 20.995], [8.708, 2.581, 18.7], [10.103, 0.739, 14.755], [0.921, 6.002, 14.155], [8.739, 6.055, 15.049], [9.372, 3.583, 15.092], [3.426, 6.763, 14.738], [2.302, 5.423, 15.047], [2.26, 8.852, 14.929], [5.126, 2.188, 16.363], [3.176, 2.641, 12.239], [8.565, 9.188, 14.44], [3.756, 1.165, 16.215], [3.809, 9.129, 18.67]]}, "structure_after_r2SCAN": {"cell_angstrom": [10.5, 10.5, 28.0], "elements": "O O O O O O O O Si O Si O O O Si O Si O O Si O Si O O Si Si Si O O O Si O O O Si O Si O O O Si O O O O O O O O Si Si Si Si O Si O O O O Si O O Si O Si O Si O O O Si Si Hf O O Hf Hf O O O O Hf O O O O O Hf O Hf O O O O Hf O O Hf O Hf O Hf O O O O O O Hf O O O O Hf Hf Hf O Hf O O Hf O O O Hf O Hf O O O Hf Hf O O Hf O Hf O O O Hf O Hf O O O O O Ge La O O O Ge La", "tags": "00101010110110110010100000011110010101010110100010100010111100111010101121212222121221211112112121121212221122221211212211212212212211211112121111111111111", "positions_angstrom": [[5.346, 7.885, 5.504], [6.791, 5.822, 5.904], [6.48, 10.196, 10.248], [0.037, 2.566, 6.72], [5.84, 5.527, 12.14], [3.437, 4.273, 8.139], [8.517, 5.816, 12.306], [1.665, 0.792, 5.751], [3.748, 9.106, 11.204], [7.865, 1.755, 10.447], [1.586, 2.216, 6.514], [7.374, 4.891, 10.036], [10.41, 7.932, 11.019], [2.336, 8.826, 7.25], [7.769, 0.411, 9.538], [1.698, 3.458, 9.909], [7.77, 0.373, 6.352], [4.191, 5.452, 5.88], [7.501, 3.498, 12.334], [1.474, 7.513, 7.726], [5.626, 1.702, 11.952], [8.383, 5.905, 6.174], [7.542, 0.557, 7.948], [5.347, 9.317, 7.7], [9.937, 8.491, 5.964], [5.214, 8.133, 8.815], [2.143, 9.734, 5.889], [10.472, 3.829, 12.012], [5.15, 8.755, 11.981], [3.953, 8.621, 9.688], [9.39, 9.144, 11.237], [5.153, 6.782, 7.899], [8.458, 3.424, 8.039], [3.323, 1.463, 14.394], [2.932, 2.97, 8.954], [3.478, 0.187, 11.396], [5.375, 6.476, 6.302], [7.938, 8.617, 11.792], [8.534, 5.994, 7.799], [2.448, 8.239, 11.73], [9.028, 3.075, 6.541], [7.938, 1.004, 13.069], [9.995, 4.877, 9.611], [8.937, 9.77, 6.053], [1.429, 5.765, 11.238], [9.098, 7.178, 5.427], [3.725, 9.862, 5.448], [1.899, 6.135, 6.947], [9.079, 9.975, 9.868], [8.52, 4.809, 8.909], [6.516, 8.792, 11.081], [2.922, 4.879, 6.708], [5.168, 9.394, 6.072], [10.449, 7.977, 7.418], [9.109, 0.04, 13.69], [0.84, 8.941, 5.185], [6.39, 7.74, 9.856], [3.599, 9.978, 16.219], [10.028, 10.075, 12.402], [2.829, 2.879, 13.774], [6.382, 10.398, 5.638], [2.355, 1.893, 7.9], [1.382, 7.31, 10.832], [4.086, 2.273, 9.844], [7.236, 1.96, 11.952], [8.192, 1.866, 5.844], [4.127, 1.696, 11.36], [2.261, 3.598, 5.916], [1.733, 7.342, 9.278], [8.988, 4.465, 5.689], [0.632, 4.413, 10.68], [7.293, 4.99, 11.665], [3.813, 2.462, 22.37], [10.405, 2.503, 17.682], [2.524, 4.215, 22.74], [5.176, 5.84, 13.975], [1.147, 4.214, 21.27], [0.025, 9.464, 20.974], [7.805, 5.957, 20.779], [7.799, 9.459, 20.779], [8.87, 4.671, 18.115], [3.81, 9.462, 22.371], [9.059, 8.094, 18.459], [5.278, 5.963, 20.972], [4.964, 7.712, 22.791], [2.082, 1.985, 16.576], [2.551, 9.462, 20.787], [0.212, 2.338, 15.697], [0.878, 9.222, 16.658], [2.0, 2.404, 18.603], [1.319, 3.235, 14.257], [7.769, 7.71, 22.732], [6.362, 0.791, 19.098], [3.482, 4.358, 14.234], [1.146, 7.715, 21.272], [1.33, 7.884, 19.154], [2.518, 0.712, 22.742], [7.483, 9.632, 18.561], [7.158, 6.366, 16.979], [3.815, 5.962, 22.368], [9.08, 0.364, 18.558], [6.398, 4.213, 21.265], [6.974, 9.227, 16.759], [10.21, 7.714, 22.795], [4.966, 4.212, 22.792], [2.521, 7.715, 22.743], [3.81, 7.104, 18.068], [1.251, 4.217, 19.22], [9.058, 9.462, 22.363], [2.555, 5.966, 20.786], [0.028, 2.464, 20.974], [5.274, 9.464, 20.975], [6.54, 4.015, 19.184], [9.06, 2.463, 22.364], [7.6, 7.846, 15.449], [9.815, 4.986, 13.564], [4.961, 0.713, 22.794], [5.391, 2.565, 18.279], [7.768, 0.715, 22.728], [10.208, 0.713, 22.792], [7.823, 4.588, 16.168], [1.928, 5.246, 16.65], [7.771, 4.215, 22.741], [6.086, 7.501, 14.361], [6.391, 0.714, 21.262], [7.802, 2.471, 20.78], [0.181, 9.395, 18.464], [0.03, 5.965, 20.979], [10.212, 4.211, 22.794], [3.721, 3.864, 18.457], [1.145, 0.714, 21.27], [9.06, 5.961, 22.366], [7.452, 2.675, 17.156], [6.208, 4.642, 15.052], [6.394, 7.714, 21.262], [6.53, 7.83, 19.21], [2.692, 5.601, 18.522], [3.761, 1.238, 18.357], [1.269, 0.549, 19.159], [2.553, 2.46, 20.788], [8.005, 6.401, 18.738], [5.275, 2.464, 20.974], [8.628, 2.634, 18.67], [10.153, 0.775, 14.697], [0.904, 6.1, 14.092], [8.748, 6.11, 15.038], [9.304, 3.624, 15.038], [3.403, 6.888, 14.704], [2.287, 5.541, 14.994], [2.071, 8.95, 14.876], [5.065, 2.23, 16.339], [3.169, 2.7, 12.211], [8.618, 9.222, 14.437], [3.674, 1.236, 16.172], [3.731, 9.198, 18.636]]}, "run_times": ["melt and quench of 2 cells with the learned potential PET-MAD, 64 runs (155 atoms): 2,180 to 5,433 s each on 4 vCPUs (AMD EPYC, Intel Xeon).", "r²SCAN relaxation, 128 runs (155 atoms): 104 to 811 s each on 16 vCPUs (AMD EPYC, Intel Xeon).", "HSE06 single point, 4 runs (155 atoms): 494 to 588 s each on 16 vCPUs (AMD EPYC)."]}